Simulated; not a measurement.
{"formula": "Sc2TaFe", "space_group": "P4mm", "property": "plasma frequency and Fermi velocity", "method": {"name": "r²SCAN", "program": "The DFT code and BoltzTraP2 26.3.1", "known_error": "In our tests on 28 metals, its plasma frequencies missed the measured ones by 13% in the median and were mostly too high, most of all in the magnets Fe and FeSn, at 1.7 and 2.6 times the measured."}, "notes": ["BoltzTraP2 interpolated the bands from 252 irreducible k-points. The sums over the Fermi surface are at 300 K, without spin–orbit coupling. The plasma frequency is Drude's, unscreened. All electrons are taken to have one mean free path λ, which isn't calculated. Correlations that make electrons heavier are left out.", "These are the figures of the magnetic order that is given, and can change much with that order.", "The remaining notes are on the crystal's structure and ground state.", "r²SCAN puts the magnetic metals Cr, Fe and Co too low in energy beside many of their compounds, so one that has been made can seem unstable, most of all where that element is among its competing phases.", "r²SCAN can give a metal moments that are too large, or that the real one lacks, and can choose the wrong order."], "structure": {"cell": {"a": 3.126, "c": 7.895}, "sites": [["Sc", "1a", 0, 0, 0], ["Sc", "1b", 0.5, 0.5, 0.3536], ["Ta", "1a", 0, 0, 0.6127], ["Fe", "1b", 0.5, 0.5, 0.7826]], "relaxed_in": "r²SCAN", "starting_structure": "a calculated one from the Alexandria database"}, "values": {"plasma_frequency_eV": 2.93, "rms_fermi_velocity_1e5_m_per_s": 2.42, "resistivity_times_mean_free_path_1e-16_ohm_m2": 15.3, "lowest_plasma_frequency_eV": 2.17, "highest_plasma_frequency_eV": 3.24, "resistivity_times_mean_free_path_along_best_axis_1e-16_ohm_m2": 12.8, "resistivity_times_mean_free_path_along_worst_axis_1e-16_ohm_m2": 24.9, "spin_polarisation_of_current_percent": 0}, "ground_state": {"method": "r²SCAN", "program": "dft", "energy_above_hull_meV_per_atom": 127, "magnetic_order": "ferromagnetic"}, "notes_on_the_results": {"notes": ["The plasma frequency is 3.24 eV in the ab plane and 2.17 along c, with a root mean square of 2.93.", "The resistivity times λ is 12.8 × 10⁻¹⁶ Ω m² in the ab plane and 24.9 along c, with a harmonic mean of 15.3.", "The mean plasma frequency is 2.07 eV for the majority spin and 2.07 eV for the minority spin, which add in squares. In these sums the two spins have 0.47 and 0.61 states per eV and atom, with root-mean-square velocities of 2.59 and 2.28 × 10⁵ m/s. With one relaxation time, the current's spin polarisation is 0%."]}, "run_times": {"this_property": ["r²SCAN single point with band energies, 3 runs (4 atoms, 3,600 k-points, spin-polarised): from 15 s (bands at 252 k-points) to 23 s (bands at 105 k-points) on 16 vCPUs, summing to 54 s.", "BoltzTraP2, band interpolation and Boltzmann transport, 2 runs (4 atoms, 9 bands): 5 s (252 irreducible k-points) and 6 s (105 irreducible k-points) on 4 vCPUs.", "Together these used 15 vCPU-minutes."]}}